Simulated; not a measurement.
{"formula": "SrRhZn", "space_group": "Pnma", "property": "orbital make-up of the electronic states", "method": {"name": "r²SCAN, with Löwdin's projections of the states", "program": "our DFT code", "known_error": "In our tests on 61 crystals, our DFT code and VASP agreed within 0.05 eV on a centre and 1 point on a share nine times in ten, but another choice of orbitals often changes a share by 10 to 60% of itself, and typically moves a centre by 0.1 eV, or by 0.3 for an early metal's d and 0.7 for a metal's p."}, "notes": ["Our DFT code projects the states on free atoms' orbitals, made orthogonal by Löwdin's method, and our own script averages over energy, so counts and shares are approximate.", "A shell's centre is the mean energy of the middle 80% of its filled states, over all its element's atoms, and its marks are the means around their 10% and 90% points. Its count includes its share of the bonds, so a formally empty shell has one too.", "In our tests against measurement (in arXiv:1505.05245 and arXiv:2007.11150), r²SCAN put the d states of Zn and Cd 1.6 to 3.2 eV too high.", "Energies are from the Fermi level, and states are counted down to −12 eV, or −17 for Zn 3d. A shell may have gaps between its marks, so its centre is a mean and needn't be a level. Weight in a distant band can pull a mark far out, and the centre too.", "Densities of states are of both spins, and are converged to about 5%, except beside narrow peaks and in dips. Those at the Fermi level are averaged over about 0.1 eV, so beside a steep edge they take in its tail.", "The rest of the states lies in shells that aren't named, such as most elements' outer s, or in no orbital, as between the atoms. Most metals' empty p shells aren't projected on, so their neighbours' counts and shares take in part of that weight.", "The empty d shell of Sr is projected on for the shares, and not for the counts.", "The d shell of Sr is wide enough to take in part of the neighbours' states, so its weight at the Fermi level can be too high."], "caution": "The crystal's structure or ground state is in some doubt; see the notes after the results.", "values": {"filled_shells": {"Rh 4d": {"electrons_per_atom": 9.0, "centre_eV": -1.57, "lower_mark_eV": -2.8, "upper_mark_eV": -0.8}, "Zn 3d": {"electrons_per_atom": 10.0, "centre_eV": -6.93, "lower_mark_eV": -7.0, "upper_mark_eV": -6.8}}, "states_at_the_fermi_level_per_eV_per_atom": 0.43, "mean_states_per_eV_per_atom_in_ranges_from_the_fermi_level": {"−1.5 to 0 eV": 1.17, "−0.3 to 0 eV": 0.47, "0 to 0.3 eV": 0.42, "0 to 1.5 eV": 0.45}, "shares_at_the_fermi_level_percent": {"Rh 4d": 33, "Sr 4d": 30, "Zn 3d": 1, "the rest": 35}, "states_at_the_fermi_level_per_eV_per_atom_of_its_element": {"Sr 4d": 0.39, "Rh 4d": 0.43, "Zn 3d": 0.011}}, "structure": {"cell": {"a": 7.476, "b": 4.513, "c": 7.49}, "sites": [["Sr", "4c", 0.0098, 0.25, 0.1917], ["Rh", "4c", 0.3228, 0.25, 0.9138], ["Zn", "4c", 0.1743, 0.25, 0.5897]], "relaxed_in": "r²SCAN", "starting_structure": "a calculated one from the Alexandria database"}, "ground_state": {"method": "r²SCAN", "program": "our DFT code", "energy_above_hull_meV_per_atom": 61, "magnetic_order": "none"}, "notes_on_the_results": {"notes": ["Within 1.5 eV of the Fermi level the density of states, per eV and atom and averaged over about 0.1 eV, is highest (2.31) at −1.20 eV. It stays above half of that from −2.08 to −0.78 eV, which reaches beyond those 1.5 eV. Within 1.5 eV of the Fermi level it is lowest (0.26) at +0.65 eV.", "The remaining notes are on the crystal's structure and ground state.", "Another structure of this formula, one built by analogy with a form of BaRhZn, in space group P4/nmm, lies 50 meV per atom below the crystal."]}, "run_times": {"this_property": ["Our DFT code, r²SCAN single point with density of states, 2 runs (12 atoms, 200 k-points, 1,215-point k-mesh for the density of states): 33 to 74 s each on 16 vCPUs.", "Of these, the runs added for the analysis of the shells (methods run: r²SCAN) used 20 vCPU-minutes.", "Of these, the runs added for the analysis of the Fermi level (methods run: r²SCAN) used 8.8 vCPU-minutes.", "A calculation may also rest on runs that weren't added for it."]}}